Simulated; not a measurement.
{"formula": "Hf3Al2N", "space_group": "P4_132", "property": "electric field gradients and quadrupole couplings", "method": {"name": "r²SCAN", "program": "dft", "known_error": "In our tests on 74 crystals, none a known magnet or with a U, 83 quadrupole couplings lay typically 10% from the measured ones, but small ones can be far off, and in four salts with nearly degenerate d orbitals Fe's Mössbauer splittings were mostly 1.6 to 3 times too large."}, "notes": ["The gradients are for atoms at rest. Vzz is the tensor's principal value of largest size. A coupling is the size of eQVzz/h, for the isotope's tabulated quadrupole moment Q (Stone, IAEA, INDC(NDS)-0833, 2021).", "Spin–orbit coupling is left out, which can move the gradients at and beside Hf. In our tests it moved some heavy elements' by next to nothing, and Bi's in Bi₂Se₃ by over half.", "The gradients are those of the magnetic state, whose order, uneven filling of the orbitals or slight distortion can give a site a gradient or an asymmetry that the structure's symmetry forbids. Where it makes a site's atoms differ, the largest is given. An NQR line leaves out the hyperfine field of that order, which would split it."], "caution": "Some of these results are doubtful; see the notes after them.", "values": {"sites": {"Hf": {"Vzz_1e21_V_per_m2": 22.2, "asymmetry": 0.75, "isotope": "177Hf", "quadrupole_coupling_size_MHz": 1809, "highest_NQR_line_MHz": 365}, "Al": {"Vzz_1e21_V_per_m2": -1.62, "asymmetry": 0.0, "Vzz_axis": "along ⟨111⟩", "isotope": "27Al", "quadrupole_coupling_size_MHz": 5.73, "highest_NQR_line_MHz": 1.72}, "N": {"Vzz_1e21_V_per_m2": -0.07, "asymmetry": 0.0, "isotope": "14N", "quadrupole_coupling_size_MHz": 0.035, "highest_NQR_line_MHz": 0.026}}}, "structure": {"cell": {"a": 7.289}, "sites": [["Hf", "12d", 0.125, 0.2068, 0.4568], ["Al", "8c", 0.0721, 0.0721, 0.0721], ["N", "4a", 0.375, 0.375, 0.375]], "relaxed_in": "r²SCAN", "starting_structure": "a calculated one from the Alexandria database"}, "ground_state": {"method": "r²SCAN", "program": "dft", "energy_above_hull_meV_per_atom": 59, "magnetic_order": "ferromagnetic", "kind_of_order_is_decided_in_this_method": false}, "notes_on_the_results": {"notes": ["Among the atoms of Al, Vzz lies along 4 different directions.", "By Löwdin's projections, Al's p orbital along the axis of Vzz holds 0.92 electrons, and the two across it 0.77 each on average. These counts move charge from anions to cations, so they compare only between sites with like neighbours, and to about 0.03 electron. In our tests an imbalance of under 0.2 electron followed the gradient poorly.", "At Hf and N, a coarser mesh of k-points may change the gradient by up to a quarter, or by 0.04 × 10²¹ V/m² where it is small.", "The remaining notes are on the crystal's structure and ground state.", "The magnetic order is undecided, since the lowest states are too close to rank with confidence. DFT often gives a metal weak moments that the real one lacks, so this one's may not be real."]}, "run_times": {"this_property": ["r²SCAN single point with electric field gradients, 2 runs (24 atoms, spin-polarised): 60 s (256 k-points) and 98 s (500 k-points) on 16 vCPUs (AMD EPYC).", "r²SCAN single point (24 atoms, 256 k-points, spin-polarised): 67 s on 16 vCPUs (AMD EPYC).", "Together these used 60 vCPU-minutes."]}}